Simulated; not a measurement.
{"formula": "AgPuRuO6", "space_group": "C2/c", "property": "magnetic ordering temperature, exchange couplings and magnons", "method": {"name": "r²SCAN+U (U = 1 eV on Pu) fit to collinear orders' energies, with a classical Monte Carlo", "program": "The DFT code and UppASD 6.0.2", "known_error": "On oxides and fluorides with a U it was mostly too low, and came within a quarter of the measured ordering temperature for 7 of 9 in our first test but only 1 of 11 in a second, where it gave 0.1 to 2 times the measured one, and it was far too high for a ferromagnetic iodide."}, "notes": ["The couplings are from the energies of collinear orders, with the relaxed crystal held. 22 runs were made, in cells of up to 72 atoms. The k-meshes have 27 to 48 points.", "The Curie–Weiss temperature is much rougher than an ordering temperature, and can have the wrong sign where couplings compete.", "With a U the couplings and magnons may still be too strong. Classical spins order too low, which can hide that in the temperature.", "The remaining notes are on the crystal's structure and ground state.", "An order of f orbitals can distort a crystal far more here than it really does.", "The magnetic orders were compared without spin–orbit coupling, which is strong on Ru, and can change which is lowest.", "r²SCAN+U can choose the wrong magnetic order, or give one to a crystal that really has none."], "caution": "Some of these results are doubtful; see the notes after them.", "structure": {"cell": {"a": 5.165, "b": 9.941, "c": 9.347, "beta": 90.61}, "sites": [["Ag", "4a", 0, 0, 0], ["Pu", "4e", 0, 0.3013, 0.25], ["Ru", "4e", 0, 0.6242, 0.25], ["O", "8f", 0.1583, 0.49, 0.3604], ["O", "8f", 0.1795, 0.2213, 0.8576], ["O", "8f", 0.2017, 0.1446, 0.3722]], "relaxed_in": "r²SCAN+U (U = 1 eV on Pu)", "starting_structure": "a calculated one from the Alexandria database"}, "values": {"neel_temperature_K": null}, "ground_state": {"method": "r²SCAN+U", "program": "dft", "energy_above_hull_meV_per_atom": 90, "magnetic_order": "antiferromagnetic"}, "notes_on_the_results": {"notes": ["Because of the f moments of Pu, none of the figures below is given as a value.", "They are fitted to E = −Σ J e·e over pairs of unit vectors, so a positive J favours parallel spins. There are 16 couplings, out to 6.8 Å, which take in those of longer bonds. Of the couplings, 6 are too small to tell from none, and taken as none. The fit misses the energies by 0.91 meV per spin, where those energies span 110 meV per spin. The spins are Pu 3.0 and Ru 2.0 μB, by the orders' net moments. Spin–orbit coupling is left out, and the functional describes the f moments of Pu badly, so what follows may be far from the truth.", "The chief couplings in meV, each with the first atom's number of such neighbours and how their spins lie: Pu–Ru +17.7 (2 at 3.13 Å, parallel), −19.8 (1 at 3.21 Å, opposed), +1.0 (2 at 6.79 Å, parallel); Ru–Ru +38.2 (2 at 5.16 Å, parallel), +49.5 (2 at 5.29 Å, parallel), −3.6 (4 at 5.60 Å, opposed), +1.6 (2 at 5.87 Å, opposed), −1.7 (2 at 5.92 Å, opposed); Pu–Pu +1.3 (2 at 5.41 Å, opposed), −1.0 (2 at 5.46 Å, opposed).", "All of one atom's couplings add up to: Pu +56.6, Ru +248 meV. In such a sum each counts as positive where it favours this order. In the model, parallel spins lie 27 meV per spin above this order, with the structure held.", "In the model this order is stable against every small turn, so no spiral, canting or other order lies lower.", "In a classical Monte Carlo (UppASD) it orders at 528 K, against 798 K in mean field. The Curie–Weiss temperature is +258 K for these classical spins.", "Magnons, by UppASD's linear spin-wave theory without anisotropy: their band is 421 meV wide, and long waves travel at 22 km/s in the fastest direction and 13 in the slowest. The highest magnons lie above this calculation's gap of about 0.29 eV, though the theory assumes that they lie far below the electrons' own excitations. So their bandwidth may be far too high.", "With the same couplings, quantum spins that all had one S would have mean-field and Curie–Weiss temperatures (S + 1)/S times as large as these classical ones. But the model's moments differ in size, and if the real spins do too, no such factor holds.", "The remaining notes are on the crystal's structure and ground state.", "The crystal's relaxation began in space group P-31c with 18 atoms in the primitive cell, and didn't keep that symmetry.", "The ground state's moments on plutonium are the spins alone, without the orbital moments that spin–orbit coupling brings. The real moments on plutonium, and their order, may be quite different, or they may vanish.", "The ground state's band edges weren't searched for again with spin–orbit coupling, so its gap with that may be too wide.", "The crystal has moments on Ru, which has no U, and in our tests on such compounds so narrow a gap in r²SCAN+U was typically a seventh of HSE06's."]}, "run_times": {"this_property": ["r²SCAN+U single point, 22 runs (spin-polarised): from 2.1 min (36 atoms, 48 k-points) to 13 min (72 atoms, 3×3×3 k-mesh) on 16 vCPUs (Intel Xeon), summing to 1.8 h.", "UppASD, classical Heisenberg Monte Carlo temperature scan with the model's ground state and spin waves (8 spins and 52 couplings per cell, supercells of some thousands of spins): 20 s on 16 vCPUs (AMD EPYC).", "Together these used 28 vCPU-hours."]}}